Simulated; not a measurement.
{"formula": "Li2CdGeBr6", "space_group": "R3", "property": "Bader charges", "method": {"name": "r²SCAN+rVV10, with Bader's analysis of the density", "program": "our DFT code", "known_error": "In our tests on over 100 crystals, our DFT code's and VASP's mean charges of an element differed by 0.01 e in the median, and by about 0.3 e at most, in perchlorates, where our DFT code's match a calculation with all the electrons."}, "notes": ["A Bader charge is not an oxidation state: in a salt it's usually smaller, and in an alloy it also counts how the atoms share the space.", "Our own script averages the atoms' charges, and gives any maximum of the density on a bond between two like atoms of a non-metal or metalloid to those atoms.", "The remaining notes are on the crystal's structure and ground state.", "The gap of a halide in r²SCAN+rVV10 is typically 25 to 35% too narrow, by our tests."], "structure": {"cell": {"a": 6.845, "c": 18.909}, "sites": [["Li", "3a", 0, 0, 0], ["Li", "3a", 0, 0, 0.4999], ["Cd", "3a", 0, 0, 0.1906], ["Ge", "3a", 0, 0, 0.6892], ["Br", "9b", 0.0121, 0.3246, 0.5925], ["Br", "9b", 0.0123, 0.6908, 0.0936]], "relaxed_in": "r²SCAN+rVV10", "starting_structure": "a calculated one from the Alexandria database"}, "values": {"mean_charges_e": {"Li": 0.91, "Cd": 1.09, "Ge": 1.03, "Br": -0.66}, "mean_basin_volumes_Å3": {"Li": 3.9, "Cd": 17.2, "Ge": 17.7, "Br": 35.5}}, "ground_state": {"method": "r²SCAN+rVV10", "program": "our DFT code", "energy_above_hull_meV_per_atom": 33, "magnetic_order": "none"}, "run_times": {"this_property": ["Our DFT code, r²SCAN+rVV10 single point with Bader charges (10 atoms, 196 k-points): 53 s on 4 vCPUs (Intel Xeon)."]}}